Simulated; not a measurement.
{"material": "amorphous Hf₇₅Mg₂₅ oxide", "nominal_atomic_percent": {"Hf": 27.27, "Mg": 9.09, "O": 63.64}, "how_its_cells_were_made": "The learned potential PET-MAD-S 1.6 cooled 6 melts of about 99 atoms (starting temperature 4100 to 4200 K) at 91 to 93 K/ps, with its pressure corrected to DFT's, to 45% of their starting temperature, and then to 300 K in a few ps. VASP, in r²SCAN+rVV10 without spin, then relaxed each glass's atoms and volume at 0 K. Springs kept the hot anions from pairing. So fast a quench leaves more disorder than a real glass has, and the composition may really crystallise or unmix.", "cell": "Number 3 of 6. One cell's values scatter about the glass's.", "atoms_in_the_cell": {"Hf": 27, "Mg": 9, "O": 63}, "structure": {"method": "A learned potential's quench, last relaxed in r²SCAN+rVV10 by our DFT code.", "cubic_cell_side_angstrom": 10.638, "positions_angstrom": {"Hf": [[3.75, 0.67, 7.34], [8.99, 5.4, 3.01], [9.03, 2.45, 9.02], [8.78, 7.53, 5.54], [9.94, 5.91, 0.17], [0.85, 5.36, 5.83], [3.91, 8.44, 4.69], [6.23, 9.5, 7.65], [6.21, 3.54, 3.97], [6.62, 2.34, 7.09], [8.43, 8.67, 2.44], [0.72, 2.77, 2.88], [1.04, 2.12, 6.34], [1.11, 10.62, 8.86], [3.03, 3.62, 8.38], [3.67, 4.68, 1.4], [1.2, 7.05, 3.05], [0.6, 10.0, 4.99], [0.09, 7.65, 8.24], [6.75, 4.31, 0.12], [5.69, 5.7, 6.97], [5.31, 9.79, 1.96], [5.69, 7.51, 10.13], [2.41, 8.15, 0.22], [3.37, 7.46, 7.71], [8.16, 1.28, 1.8], [5.31, 1.44, 10.22]], "Mg": [[6.06, 6.6, 2.48], [8.39, 10.14, 10.03], [9.09, 10.34, 7.03], [3.47, 1.37, 3.2], [0.54, 10.32, 1.51], [8.46, 5.38, 8.03], [2.5, 1.97, 0.43], [6.13, 0.5, 4.56], [9.05, 2.53, 4.97]], "O": [[9.53, 1.84, 3.12], [5.59, 0.6, 6.47], [4.82, 2.46, 8.24], [9.98, 9.61, 8.82], [4.39, 8.79, 0.49], [3.03, 2.35, 6.45], [9.96, 7.14, 1.89], [1.64, 6.72, 7.1], [5.23, 1.97, 3.6], [6.6, 5.39, 8.94], [4.07, 9.27, 6.65], [5.41, 5.86, 0.69], [1.61, 8.74, 2.05], [1.74, 0.1, 6.8], [0.89, 6.93, 10.07], [4.86, 7.98, 3.05], [7.78, 7.05, 3.69], [2.6, 3.92, 10.32], [1.67, 10.07, 10.63], [0.9, 1.57, 1.38], [5.13, 4.89, 3.0], [6.62, 0.32, 0.59], [4.39, 10.26, 3.84], [1.27, 3.95, 7.35], [9.07, 1.39, 0.03], [9.88, 6.24, 6.9], [1.98, 8.76, 8.56], [7.64, 9.14, 6.22], [10.59, 4.55, 2.08], [10.04, 0.88, 5.76], [9.13, 6.87, 9.29], [5.79, 3.95, 5.99], [7.25, 3.05, 1.86], [9.29, 9.91, 1.21], [0.27, 3.46, 4.96], [2.65, 1.45, 9.07], [1.57, 1.09, 4.16], [7.07, 8.9, 9.35], [2.49, 6.36, 1.59], [7.46, 6.35, 6.42], [4.09, 0.81, 1.19], [4.46, 6.87, 5.82], [7.28, 1.92, 5.21], [4.97, 3.33, 0.4], [9.24, 4.26, 9.81], [10.23, 6.35, 4.39], [0.06, 1.67, 8.19], [7.78, 0.72, 8.07], [8.16, 4.2, 4.24], [7.19, 10.3, 3.03], [3.68, 7.05, 9.65], [4.9, 10.56, 8.9], [2.08, 5.77, 4.36], [2.73, 3.18, 2.4], [8.38, 3.4, 7.29], [9.78, 9.1, 3.94], [6.79, 8.19, 1.31], [5.48, 7.62, 8.03], [6.97, 2.64, 9.56], [3.86, 5.29, 7.82], [10.3, 8.77, 6.43], [8.04, 5.58, 1.21], [1.93, 8.47, 4.57]]}}, "density": {"method": "The volume that VASP's r²SCAN+rVV10 gave after the learned potential's quench.", "known_error": "It was 4% from the measured density (root mean square) in 45 oxide glasses and dense films.", "g_per_cm3": 8.34}, "thermal_conductivity": {"method": "Calculated by the harmonic theory of Allen and Feldman, in r²SCAN+rVV10 without spin, by our plane-wave PAW DFT code. That relaxed the cell's atoms again at its volume, to 0.003 eV/Å, and found its force constants by perturbation theory, at 500 eV and Γ. They were interpolated to 4×4×4 wavevectors, with the long-ranged forces of the Born charges. A mode's diffusivity sums its couplings to the others by the heat flux, and we gave that sum's delta function a Gaussian's standard deviation of 1.2 meV, which is four spacings of the lower half of the modes. The modes have Bose–Einstein statistics, and the structure is frozen at every temperature. Anharmonicity, the long free paths of sound waves, any electrons' heat and a film's interfaces are left out.", "known_error": "It usually reads low, and it failed its check on films. For about 55 bulk oxide glasses at room temperature, it gave a median 0.8 of the measured value, and 0.65 to 1.1 for eight in ten. About a quarter of those were measured as diffusivities, which we multiplied by our own heat capacities. For 19 oxide and nitride films the median was 0.8 too, but that range was 0.5 to 1.6, and it predicted the changes between one laboratory's films no better than assuming none. In–Zn and In–Ga–Zn oxides read 0.45 to 0.75, and no oxide of Hf or Zr could be checked. Other temperatures are nearly unchecked, and the cold values can be much lower still, as Si₃N₄'s was at 100 K.", "at_300_k_w_per_m_k": 0.826, "along_x_y_and_z_at_300_k_w_per_m_k": [0.791, 0.836, 0.85], "by_temperature_w_per_m_k": {"100 K": 0.393, "150 K": 0.553, "200 K": 0.675, "250 K": 0.763, "300 K": 0.826, "400 K": 0.904, "500 K": 0.947, "600 K": 0.973}}, "dielectric_response": {"method": "Perturbation theory in r²SCAN+rVV10 by our DFT code, on a shifted 2×2×2 mesh, with the ions' part from the harmonic modes at Γ. One soft mode can dominate that part in a cell.", "known_error": "These weren't themselves checked against measurements. In 356 oxide cells both constants were a median 2% above those of a method in VASP, whose static constant erred by about 25% against measured oxides. That one was 1.6 to 1.8 times too high for five of nine films with much La or Zr, and only 0.4 to 0.6 of the four highest measured constants, those of Nb₂O₅, SrTa₂O₆, LaLuO₃ and a bismuth borate.", "electronic_dielectric_constant": 4.07, "static_dielectric_constant": 19.2, "mean_born_charges_e": {"Hf": 4.87, "Mg": 2.14, "O": -2.39}}, "run_times": ["r²SCAN+rVV10 relaxation, perturbation theory with a field and Allen–Feldman sums in our DFT code (99 atoms): 734 s on 16 vCPUs (AMD EPYC)."]}